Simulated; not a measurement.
{"step": "SiH4* → SiH3* + H*", "face": "HfSi(210)", "about": "Part of a network of reactions for the thermal atomic layer deposition of HfSi on itself. The slab was cut from the crystal at rev-vdW-DF2's lattice (a = 6.878, b = 3.778, c = 5.234 Å), and is 6.0 Å thick, with its lowest 42% of atoms held and Si outermost. In rev-vdW-DF2 it had the lowest surface energy of 39 endings of 9 low-index faces that aren't polar, each in its smallest cell, at chemical potentials midway between those of the film's equilibria with its two neighbouring solids. In rev-vdW-DF2's tests of this slab with Cl, CO and an adatom, a finer k-mesh than the energies' moved an energy of adsorption by up to 0.004 eV (0.2%), a wider cell (where the site was the same) by 0.009 eV (0.5%), and more held layers by 0.07 eV (4.1%), where the percentages are of those energies' mean size.", "method": "Plane-wave PAW DFT in our DFT code. rev-vdW-DF2 made the structures and vibrations, from starts that learned potentials proposed, and r²SCAN+rVV10, optB88-vdW and RPBE are single points on those structures. optB88-vdW is close kin to rev-vdW-DF2, so their agreement shows little, and RPBE has no dispersion, so it binds large fragments too weakly. A star marks what is adsorbed. Each fragment is alone in its cell on a clean face, where a film that grows is crowded and rough. Energies are electronic, with no zero-point energy unless they say so. The slab is Hf24Si24, with its lowest 20 atoms held, in a cell of 1.07 nm² by 22.5 Å, with a dipole correction. Its k-mesh is 2×2 shifted for structures and 3×3 for energies, which are extrapolated from a Gaussian smearing of 0.2 eV. Each energy had a search for lower electronic states. rev-vdW-DF2's also tested for a magnet, and the other methods have spin only where it found one. Wavenumbers are with the slab held still, so by the reduced mass the stretch of a bond to one of its atoms is too low, by up to about half where that atom is much the lighter. Reactants and products are each at their lowest found, and apart, from runs that aren't among those timed here. For a metal complex that any cycle doses, a whole silane, H2, O2, O3 and N2O, that is only among the forms in which it lands from the gas. Free molecules and solids were relaxed in rev-vdW-DF2 too, in cells and meshes of their own, and each method has one cutoff for them and the slab. Atoms count as bonded within 1.22 times the sum of their covalent radii plus 0.1 Å, and hollows of different stacking aren't told apart.", "search": "The learned potential PET-MAD began 18 scans and 40 guesses with the bonds half made, and refined the lowest, which it also tried at 24 other places. Another learned potential climbed from 32 copies of the lowest tops. DFT tried 3 of the lowest paths, and a lower one may exist. Moves between sites and conformers are taken to be faster than the step. One calculator jumped between all these structures, which is the likely cause of any warning on its trajectory's energy.", "known_errors": ["Against 15 barriers of small molecules on Ru, Rh, Ir and NiAl, derived from measurements (three are those of functionals that match molecular beams, one of them RPBE), the mean absolute error was 0.41 eV (46% of the mean size) in rev-vdW-DF2, 0.50 (55%) in r²SCAN+rVV10, 0.35 (39%) in optB88-vdW and 0.16 (18%) in RPBE. On average rev-vdW-DF2 put the 7 from the gas 0.56 eV (77%) too low, the 5 splittings on the surface 0.29 eV (31%) too low and the 3 recombinations 0.28 eV (22%) too high. In rev-vdW-DF2, 29 differences between them of over 0.2 eV (0.87 on average) were 58% off, and 86% had the right sign. So rev-vdW-DF2 missed our pass mark (0.2 eV and 25%, with differences under 50% off and 85% right in sign). RPBE met it. Trends between faces are barely tested. No measured case had a halogen, a precursor or a large ligand, or was on Mo or a silicide.", "A random 162 steps were searched again on PET-MAD alone, about three times as hard and from another seed. In rev-vdW-DF2 its top was over 0.1 eV lower (about 14% of a typical barrier) in 24, and that much higher in 11. Only 10 of the lower ones were converged saddles that lead to the products, and those were at most 0.5 eV lower.", "As a test of the program alone, VASP made r²SCAN+rVV10 single points on the same structures for 1099 steps of smaller fragments without spin. Its barriers differed from our DFT code's by a mean 0.004 eV (0.6% of their mean size), and by at most 0.03."], "outcome": "The top is a saddle that was converged on DFT's forces, with a negative curvature along its mode. DFT relaxations from its two sides gave the structures before and after it. Those could stop at 0.05 eV/Å, so either may be a shelf and no true minimum.", "top_above_the_reactants_eV": {"rev-vdW-DF2": 0.19, "r²SCAN+rVV10": 0.22, "optB88-vdW": 0.22, "RPBE": 0.23, "range": "0.04 eV, 19% of their mean size (0.03 eV without RPBE)"}, "top_above_the_free_molecule_eV": {"rev-vdW-DF2": -1.01, "r²SCAN+rVV10": -1.09, "optB88-vdW": -0.92, "RPBE": -0.35, "range": "0.74 eV, 88% of their mean size (0.17 eV without RPBE)", "signs": "agree"}, "reaction_energy_eV": {"rev-vdW-DF2": -0.03, "r²SCAN+rVV10": -0.05, "optB88-vdW": 0.04, "RPBE": 0.07, "range": "0.12 eV, of values near zero (0.09 eV without RPBE)", "signs": "differ"}, "rates": {"about": "By transition-state theory, at kT/h over the highest in free energy of the top and the two sides, with no tunnelling, diffusion or count of equivalent paths. Where two fragments meet, a constant is per site, and is to be multiplied by both coverages. The adsorbate's atoms vibrate harmonically on a rigid slab, with imaginary modes and those under 50 cm⁻¹ raised to that, which understates the entropy of what is loosely bound.", "°C": [200, 300, 400], "forward": {"rev-vdW-DF2_zero_point_change_to_the_top_eV": -0.08, "rev-vdW-DF2_prefactor_over_the_top_at_300_°C_per_s": "9.1e+12", "log10_rate_constant_per_s": {"rev-vdW-DF2": [11.7, 11.9, 12.1], "r²SCAN+rVV10": [11.4, 11.7, 12.0], "optB88-vdW": [11.4, 11.8, 12.0], "RPBE": [11.3, 11.7, 11.9], "range": [0.4, 0.2, 0.2], "range_without_RPBE": [0.3, 0.2, 0.1]}}, "backward": {"rev-vdW-DF2_zero_point_change_to_the_top_eV": -0.02, "rev-vdW-DF2_prefactor_over_the_top_at_300_°C_per_s": "1.3e+13", "log10_rate_constant_per_s": {"rev-vdW-DF2": [10.8, 11.3, 11.6], "r²SCAN+rVV10": [10.4, 10.9, 11.3], "optB88-vdW": [11.3, 11.7, 11.9], "RPBE": [11.6, 11.9, 12.1], "range": [1.2, 1.0, 0.8], "range_without_RPBE": [0.9, 0.8, 0.6]}}, "from_the_gas": {"about": "Of an ideal gas that is trapped at every collision, and then either leaves or takes this step, on 15 sites a nm².", "collisions_per_site_and_s_at_10_Pa": [14000.0, 13000.0, 12000.0], "log10_chance_per_collision": {"rev-vdW-DF2": [0.0, 0.0, 0.0], "r²SCAN+rVV10": [0.0, 0.0, 0.0], "optB88-vdW": [0.0, 0.0, 0.0], "RPBE": [-0.1, -0.2, -0.4], "range": [0.1, 0.2, 0.4], "range_without_RPBE": [0.0, 0.0, 0.0]}}}, "in_rev-vdW-DF2": {"apart": {"SiH4*": "Si to 2 Hf; H to 1 Hf (×2)", "H*": "H to 2 Hf", "SiH3*": "Si to 2 Hf and 1 Si; H to 1 Hf (×2)"}, "along_the_path": {"before": {"eV_against_the_top_on_the_structures_mesh": -0.19, "parting_Si1–H5_Å": 1.64, "bonded": "Si to 2 Hf; H to 1 Hf (×2)"}, "top": {"eV_against_the_top_on_the_structures_mesh": 0.0, "parting_Si1–H5_Å": 1.89, "bonded": "Si to 2 Hf; H to 1 Hf (×2)"}, "after": {"eV_against_the_top_on_the_structures_mesh": -0.06, "parting_Si1–H5_Å": 2.46, "bonded": "Si to 2 Hf; H to 1 Hf; H to 2 Hf"}}, "at_the_top": {"bonds_to_the_slab_Å": {"Si1–Hf(s)": [2.78, 2.8], "H3–Hf(s)": [2.02], "H5–Hf(s)": [1.97]}, "own_bonds_Å": {"Si1–H2": 1.5, "Si1–H3": 1.63, "Si1–H4": 1.5, "Si1–H5": 1.89}, "bader_charge_e": -0.77, "bader_charges_e": {"Si1": 1.67, "H2": -0.65, "H3": -0.65, "H4": -0.64, "H5": -0.5}, "work_function_eV": {"clean": 4.4, "with_it": 4.59}, "d_band_centre_of_the_bonded_atoms_when_clean_eV": 1.42, "largest_move_of_a_slab_atom_Å": 0.17, "wavenumbers_cm-1": "439i 110 185 259 402 466 655 720 808 911 1257 1343 1455 2094 2098", "structure_Å": "Si1 0.00 0.00 1.63; H2 -1.34 0.17 2.29; H3 0.05 -1.63 1.64; H4 1.02 0.24 2.70; H5 -0.37 1.67 0.82; Hf(s) 0.69 1.22 -0.77; Hf(s) 0.12 -1.96 -0.36"}}, "run_times": ["a search for a fragment's poses with the learned potential PET-MAD (53 atoms): 121 s on 16 vCPUs (Intel Xeon).", "a search for a step's saddles with the learned potential PET-MAD (53 atoms): 289 s on 16 vCPUs (AMD EPYC).", "rev-vdW-DF2 search for a saddle and its ends in our DFT code, with the learned potential PET-MAD choosing the steps (53 atoms): 350 s on 16 vCPUs (AMD EPYC).", "rev-vdW-DF2 relaxation of a slab in our DFT code (48 atoms): 69 s on 16 vCPUs (Intel Xeon).", "rev-vdW-DF2 single point on a slab in our DFT code, with a search for lower electronic states, 3 runs (48 to 53 atoms): 25 to 248 s each on 16 vCPUs (AMD EPYC, Intel Xeon).", "r²SCAN+rVV10 single point on a slab in our DFT code, with a search for lower electronic states, 2 runs (48 to 53 atoms): 90 to 212 s each on 16 vCPUs (AMD EPYC, Intel Xeon).", "optB88-vdW single point on a slab in our DFT code, with a search for lower electronic states, 2 runs (48 to 53 atoms): 50 to 58 s each on 16 vCPUs (AMD EPYC).", "RPBE single point on a slab in our DFT code, with a search for lower electronic states, 2 runs (48 to 53 atoms): 24 to 30 s each on 16 vCPUs (AMD EPYC, Intel Xeon).", "searches for saddles and their ends with a learned potential, and not DFT (53 atoms): 14 s on one shared H100.", "rev-vdW-DF2 force constants of an adsorbate by finite differences in our DFT code (53 atoms): 419 s on 16 vCPUs (AMD EPYC)."]}